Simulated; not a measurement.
{"material": "amorphous SiO₂/largely crystalline HfO₂ with an oxide layer of 50% Sc and 50% Y", "family": "dipole layers between amorphous silica and largely crystalline hafnia", "design": {"dopant": "Y", "codopant": "Sc", "share": 50}, "added_cations_1e14_per_cm2": {"Sc": 3.63, "Y": 3.63}, "method": "Learned potentials made this structure. NEP89 quenched the two films, and PET-MAD relaxed them, and then, with every mass set to 25 u, melted the middle of the stack at 5000 K, held it at 3200 K for 4.5 ps, cooled it to 1400 K in 9 ps and then to 100 K, and relaxed it. r²SCAN at 500 eV (PAW, Γ point, dipole correction) then relaxed it for up to 12 steps, towards 0.12 eV/Å. Atoms tagged 0 stayed where the potentials put them, and those tagged 2 moved as one body. The undoped stacks' and crystalline oxides' values were calculated beforehand in the DFT code, with the same PAW files. A threshold shift is the vacuum step of a blank, which is the same stack with a layer of HfO₂, less this stack's.", "check_against_measurements": "This method missed its check: for six elements, differences between mean shifts were 0.32 V off, where 0.25 was allowed and predicting no change gives 0.44. That supports a large change's direction, and not its size. The other quantities are unchecked. Measured with Sc alone, in other stacks: −0.05 V for a whole film of its oxide, with fixed charge taken out (Adachi et al., ECS Transactions 11(4), 157, 2007). Measured with Y alone, in other stacks: −0.14 V for 0.1 nm of its oxide, and −0.22 V for 0.7 nm (Zheng et al., IEEE Transactions on Electron Devices, 2022).", "limits": "There is no silicon channel, gate metal or fixed charge, and the layer was put at the interface by hand. The potentials have no explicit long-range electrostatics. PET-MAD's energies favour large dipoles more than r²SCAN's do, so it probably exaggerates differences between layers. The slab's free faces can set its gap. The melt's height is fixed by an assumed volume for each oxide, which the added thickness mostly repeats.", "note": "This is one small glass. Its step scatters from glass to glass by 0.6 to 1.2 V, depending on the layer, so only the mean of many is a prediction. A state's shares are as the DFT code divides it among the atoms, and another division would give other shares.", "zero_of_the_shifts": "The blank only adds HfO₂ to HfO₂, which should shift nothing, yet its vacuum step lies 0.26 ± 0.05 V from that of the stack with no layer, for an unknown cause. So the zero of these shifts is unsure by about that much, and those from the blank were mostly more negative than the measured ones.", "threshold_shift_of_all_cells_V": {"mean": -0.287, "standard_error": 0.081, "cells": 128, "mean_from_the_stack_with_no_layer": -0.023}, "r2SCAN": {"vacuum_step_hafnia_less_silica_eV": -2.405, "slab_gap_eV": 3.425, "highest_filled_state_shares": {"O": 0.96, "Si": 0.02, "Hf": 0.0, "Sc": 0.0, "Y": 0.02}, "lowest_empty_state_shares": {"O": 0.42, "Si": 0.0, "Hf": 0.47, "Sc": 0.0, "Y": 0.11}, "threshold_shift_V": 1.139, "largest_force_left_eV_per_angstrom": 0.098, "dopants": {"Sc": {"effective_coordination_number": 4.04, "oxygen_bond_angstrom": 2.022, "share_of_its_oxygens_on_Si": 0.5, "share_of_its_oxygens_on_Hf": 0.44}, "Y": {"effective_coordination_number": 5.15, "oxygen_bond_angstrom": 2.249, "share_of_its_oxygens_on_Si": 0.45, "share_of_its_oxygens_on_Hf": 0.64}}, "Si_O_Si_bridges": 39, "oxygens_on_one_Si": 18, "O_O_bonds": 0}, "structure_from_the_learned_potentials": {"cell_angstrom": [10.5, 10.5, 29.0], "elements": "O O Si O O O O O O Si Si O Si Si Si O O O Si O O O Si O O O Si Si O O Si O O O Si O Si O O Si O O O O O Si O Si O Si Si O O Si Si Si O O O O O Si O O O O Si Si O O O O Hf O O Hf Hf O O Hf O O O Hf O O O O O O O O O Hf O O O Hf Hf O O Hf O Hf O O Hf O Hf O Hf O O O Hf O Hf Hf O O O O O Hf Hf O Hf Hf Hf Hf O O O O O O Hf O O O O Hf O O O O Sc O O O O Sc Y Y O Y O Sc Sc O Y O O O", "tags": "01111011100000101111101111100001011011100010001001100011011011101101010121122121111122211211222211222111122221212111122222112112111111221122222211111111111111111111", "positions_angstrom": [[4.499, 5.243, 8.057], [1.897, 2.619, 9.828], [3.877, 6.333, 16.794], [7.513, 7.798, 13.542], [3.587, 9.588, 12.615], [5.368, 9.921, 7.886], [2.661, 5.922, 15.85], [2.329, 2.821, 12.528], [1.49, 5.689, 12.067], [0.792, 3.009, 8.707], [7.914, 2.068, 6.433], [8.447, 5.785, 8.566], [2.76, 0.124, 5.692], [0.438, 2.083, 5.922], [7.69, 5.556, 10.006], [2.792, 8.955, 5.279], [3.938, 7.944, 17.364], [8.577, 9.213, 11.52], [8.547, 7.851, 14.824], [8.366, 6.523, 11.221], [8.738, 0.754, 13.364], [0.823, 3.657, 5.538], [2.774, 9.594, 11.15], [6.1, 1.354, 9.822], [6.148, 5.94, 9.869], [8.488, 1.404, 10.965], [2.393, 1.912, 11.218], [3.788, 9.513, 8.08], [1.086, 4.467, 7.988], [6.609, 2.054, 5.428], [2.963, 7.455, 6.11], [2.06, 8.118, 11.24], [4.731, 3.863, 5.802], [5.957, 2.73, 12.198], [4.708, 5.249, 9.635], [4.02, 1.155, 5.274], [2.694, 6.653, 11.597], [9.586, 9.088, 14.588], [1.8, 8.579, 15.556], [8.201, 5.135, 7.109], [9.337, 1.757, 5.679], [6.716, 5.608, 6.54], [7.742, 3.993, 10.392], [8.079, 3.522, 7.137], [2.84, 0.066, 7.312], [6.01, 0.874, 8.302], [4.736, 3.72, 10.1], [5.057, 2.26, 5.96], [9.622, 5.495, 6.339], [8.948, 2.956, 10.788], [5.281, 2.379, 10.804], [3.342, 8.028, 7.587], [1.396, 0.926, 5.232], [5.08, 5.308, 6.527], [9.653, 0.189, 14.523], [7.643, 7.907, 11.86], [7.493, 1.018, 7.623], [1.742, 0.369, 11.314], [3.727, 6.627, 12.884], [1.676, 6.366, 6.127], [3.509, 6.072, 10.321], [7.653, 0.938, 16.655], [9.886, 3.013, 9.474], [4.261, 6.503, 5.729], [3.511, 9.602, 9.697], [9.373, 6.475, 14.687], [0.707, 5.04, 6.476], [8.036, 0.216, 11.97], [0.707, 1.94, 7.504], [3.956, 1.473, 11.085], [5.08, 1.998, 7.573], [6.533, 0.348, 15.689], [9.072, 4.71, 22.229], [5.599, 10.035, 20.164], [4.777, 3.43, 17.633], [3.821, 2.123, 23.334], [7.321, 2.124, 23.336], [0.654, 0.75, 14.503], [5.57, 6.072, 23.709], [3.944, 0.695, 19.605], [2.062, 10.391, 20.027], [4.64, 0.119, 17.73], [9.051, 4.838, 20.122], [8.949, 8.691, 18.216], [0.317, 8.846, 21.953], [9.073, 3.268, 23.758], [3.82, 8.846, 21.95], [2.351, 3.079, 15.893], [2.994, 2.251, 18.818], [3.824, 6.124, 21.751], [9.631, 3.623, 12.074], [9.095, 7.315, 19.624], [7.315, 8.845, 21.951], [9.065, 9.958, 22.236], [7.318, 6.126, 21.751], [9.066, 0.824, 23.709], [2.154, 4.849, 20.175], [0.534, 6.344, 19.604], [5.568, 9.962, 22.239], [7.325, 3.596, 21.943], [2.07, 3.265, 23.752], [0.112, 0.79, 19.613], [5.451, 2.174, 19.859], [3.72, 1.84, 16.573], [5.441, 2.953, 15.226], [0.321, 6.126, 21.749], [5.573, 4.712, 22.227], [5.569, 0.827, 23.715], [0.317, 7.369, 23.339], [8.954, 10.051, 20.075], [3.819, 7.37, 23.339], [2.133, 0.426, 16.801], [9.064, 8.514, 23.763], [5.546, 5.134, 20.1], [9.298, 3.618, 18.352], [2.019, 7.683, 19.282], [7.39, 6.072, 19.581], [0.319, 2.123, 23.333], [2.068, 6.07, 23.705], [3.823, 3.594, 21.941], [2.069, 0.823, 23.706], [0.316, 0.875, 21.75], [7.529, 10.349, 17.923], [7.126, 1.056, 19.706], [7.315, 7.37, 23.34], [0.321, 5.001, 18.235], [1.739, 8.959, 17.43], [2.068, 9.957, 22.234], [6.221, 4.112, 16.593], [3.886, 3.946, 19.418], [5.32, 5.862, 16.206], [7.638, 4.938, 17.923], [0.317, 2.176, 18.228], [0.013, 9.953, 18.092], [3.826, 0.875, 21.752], [2.068, 8.513, 23.762], [5.765, 9.054, 16.799], [8.846, 2.092, 19.741], [7.316, 0.876, 21.752], [0.321, 3.595, 21.939], [5.566, 8.517, 23.768], [2.072, 4.709, 22.227], [9.069, 6.072, 23.707], [5.571, 3.27, 23.754], [0.708, 4.584, 14.294], [9.129, 0.858, 15.962], [0.618, 2.145, 16.205], [6.111, 7.949, 11.48], [0.057, 7.566, 17.504], [9.758, 3.642, 16.372], [3.718, 5.664, 18.293], [2.357, 10.105, 14.471], [2.727, 4.458, 13.856], [0.398, 5.657, 16.128], [7.855, 8.202, 16.312], [4.174, 7.299, 19.696], [7.454, 2.355, 17.415], [10.189, 5.292, 12.844], [5.039, 8.203, 13.1], [6.427, 7.649, 18.687], [5.566, 1.299, 13.712], [3.783, 0.87, 14.831], [6.523, 10.444, 12.399], [5.128, 8.668, 15.055]]}, "structure_after_r2SCAN": {"cell_angstrom": [10.5, 10.5, 29.0], "elements": "O O Si O O O O O O Si Si O Si Si Si O O O Si O O O Si O O O Si Si O O Si O O O Si O Si O O Si O O O O O Si O Si O Si Si O O Si Si Si O O O O O Si O O O O Si Si O O O O Hf O O Hf Hf O O Hf O O O Hf O O O O O O O O O Hf O O O Hf Hf O O Hf O Hf O O Hf O Hf O Hf O O O Hf O Hf Hf O O O O O Hf Hf O Hf Hf Hf Hf O O O O O O Hf O O O O Hf O O O O Sc O O O O Sc Y Y O Y O Sc Sc O Y O O O", "tags": "01111011100000101111101111100001011011100010001001100011011011101101010121122121111122211211222211222111122221212111122222112112111111221122222211111111111111111111", "positions_angstrom": [[4.499, 5.243, 8.057], [1.921, 2.571, 9.791], [3.935, 6.274, 16.638], [7.511, 7.768, 13.47], [3.584, 9.506, 12.549], [5.368, 9.921, 7.886], [2.694, 5.868, 15.727], [2.252, 2.806, 12.481], [1.386, 5.653, 11.908], [0.792, 3.009, 8.707], [7.914, 2.068, 6.433], [8.447, 5.785, 8.566], [2.76, 0.124, 5.692], [0.438, 2.083, 5.922], [7.678, 5.482, 9.977], [2.792, 8.955, 5.279], [3.984, 7.881, 17.209], [8.575, 9.106, 11.403], [8.568, 7.79, 14.722], [8.352, 6.414, 11.219], [8.717, 0.622, 13.245], [0.823, 3.657, 5.538], [2.746, 9.558, 11.11], [6.072, 1.366, 9.814], [6.14, 5.879, 9.879], [8.505, 1.304, 10.838], [2.388, 1.886, 11.195], [3.788, 9.513, 8.08], [1.086, 4.467, 7.988], [6.609, 2.054, 5.428], [2.963, 7.455, 6.11], [1.999, 8.105, 11.174], [4.731, 3.863, 5.802], [6.007, 2.732, 12.168], [4.684, 5.24, 9.626], [4.02, 1.155, 5.274], [2.601, 6.623, 11.504], [9.635, 9.003, 14.493], [1.861, 8.52, 15.398], [8.201, 5.135, 7.109], [9.337, 1.757, 5.679], [6.716, 5.608, 6.54], [7.708, 3.907, 10.306], [8.079, 3.522, 7.137], [2.84, 0.066, 7.312], [6.01, 0.874, 8.302], [4.667, 3.725, 10.138], [5.057, 2.26, 5.96], [9.622, 5.495, 6.339], [8.908, 2.882, 10.749], [5.274, 2.391, 10.8], [3.342, 8.028, 7.587], [1.396, 0.926, 5.232], [5.08, 5.308, 6.527], [9.679, 0.105, 14.388], [7.633, 7.824, 11.792], [7.493, 1.018, 7.623], [1.744, 0.343, 11.31], [3.623, 6.566, 12.804], [1.676, 6.366, 6.127], [3.474, 6.089, 10.254], [7.694, 0.867, 16.521], [9.909, 3.032, 9.496], [4.261, 6.503, 5.729], [3.513, 9.609, 9.689], [9.358, 6.398, 14.573], [0.707, 5.04, 6.476], [8.038, 0.114, 11.83], [0.707, 1.94, 7.504], [3.969, 1.475, 11.16], [5.08, 1.998, 7.573], [6.579, 0.269, 15.555], [9.144, 4.689, 22.074], [5.672, 10.016, 20.014], [4.856, 3.391, 17.487], [3.892, 2.102, 23.18], [7.392, 2.103, 23.182], [0.669, 0.688, 14.344], [5.641, 6.051, 23.555], [4.008, 0.655, 19.444], [2.129, 10.364, 19.889], [4.678, 0.065, 17.582], [9.116, 4.798, 19.974], [9.034, 8.656, 18.076], [0.388, 8.825, 21.798], [9.145, 3.246, 23.604], [3.892, 8.824, 21.795], [2.391, 3.022, 15.752], [3.057, 2.21, 18.671], [3.896, 6.103, 21.596], [9.505, 3.502, 12.098], [9.152, 7.264, 19.457], [7.386, 8.823, 21.797], [9.137, 9.937, 22.082], [7.39, 6.104, 21.596], [9.138, 0.803, 23.554], [2.225, 4.835, 20.024], [0.607, 6.304, 19.452], [5.64, 9.941, 22.084], [7.397, 3.574, 21.788], [2.141, 3.244, 23.598], [0.191, 0.756, 19.445], [5.508, 2.146, 19.715], [3.777, 1.807, 16.412], [5.477, 2.858, 15.112], [0.392, 6.105, 21.595], [5.645, 4.691, 22.073], [5.641, 0.806, 23.561], [0.389, 7.348, 23.184], [9.04, 10.017, 19.928], [3.891, 7.349, 23.184], [2.178, 0.38, 16.65], [9.136, 8.492, 23.609], [5.616, 5.086, 19.961], [9.365, 3.576, 18.208], [2.086, 7.642, 19.133], [7.447, 6.018, 19.418], [0.39, 2.101, 23.178], [2.14, 6.049, 23.551], [3.894, 3.573, 21.786], [2.14, 0.802, 23.551], [0.388, 0.854, 21.595], [7.589, 10.289, 17.792], [7.189, 1.03, 19.551], [7.387, 7.348, 23.186], [0.382, 4.96, 18.091], [1.809, 8.912, 17.261], [2.14, 9.936, 22.079], [6.287, 4.044, 16.42], [3.967, 3.893, 19.261], [5.366, 5.796, 16.028], [7.69, 4.882, 17.774], [0.378, 2.139, 18.066], [0.088, 9.916, 17.939], [3.898, 0.854, 21.597], [2.14, 8.492, 23.607], [5.81, 8.99, 16.664], [8.913, 2.05, 19.593], [7.388, 0.854, 21.598], [0.392, 3.574, 21.784], [5.637, 8.495, 23.613], [2.144, 4.688, 22.073], [9.141, 6.051, 23.553], [5.643, 3.248, 23.599], [0.718, 4.557, 14.18], [9.165, 0.788, 15.823], [0.653, 2.105, 16.029], [6.099, 7.854, 11.419], [0.126, 7.532, 17.351], [9.786, 3.6, 16.228], [3.792, 5.606, 18.137], [2.389, 10.065, 14.33], [2.726, 4.453, 13.731], [0.428, 5.624, 15.992], [7.888, 8.14, 16.203], [4.241, 7.236, 19.54], [7.484, 2.285, 17.272], [10.124, 5.204, 12.75], [5.008, 8.096, 13.012], [6.432, 7.574, 18.568], [5.617, 1.208, 13.592], [3.826, 0.812, 14.691], [6.512, 10.369, 12.217], [5.163, 8.612, 14.934]]}, "run_times": ["melt and quench of 2 cells with the learned potential PET-MAD, 64 runs (164 atoms): 2,066 to 5,312 s each on 4 vCPUs (AMD EPYC, Intel Xeon).", "r²SCAN relaxation, 128 runs (164 atoms): 88 to 698 s each on 16 vCPUs (AMD EPYC, Intel Xeon).", "HSE06 single point, 4 runs (164 atoms): 453 to 908 s each on 16 vCPUs (AMD EPYC, Intel Xeon)."]}